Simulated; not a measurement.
{"material": "Ge/GaAs₀.₈₇₅Sb₀.₁₂₅ on Ge(110)", "family": "junctions between semiconductors of different families", "design": {"substrate": "Ge", "face": "110", "first": "Ge", "second": "GaAs0.875Sb0.125"}, "junction": "Ge/GaAs₀.₈₇₅Sb₀.₁₂₅ on Ge(110)", "substrate": "Ge", "face": "110", "method": "VASP. Each layer is strained to the substrate's lattice and relaxed in r²SCAN+rVV10. Its band edges are HSE06's, plus the shift that spin–orbit coupling gives the valence edge in r²SCAN. A superlattice of the two, relaxed in r²SCAN, lines them up. An alloy's conduction edge is the centre of its lowest unfolded valley. Its valence edge comes from the centre of its cell's three top levels, split again by the standard three-band formula, with its parents' calculated splitting under this strain and the cell's own strength of spin–orbit coupling.", "check_against_measurements": {"summary": "Against 14 measured junctions between families, the barrier for holes missed by 0.38 eV on average and by up to 0.75. Ten have germanium or its tin alloy as one side, six of them from one laboratory, and all ten steps came out too large in size. Only two join a III–V to a II–VI, and both came out about 0.2 eV too small. The other two, with silicon and copper chloride, came out 0.6 eV too small, and silicon-rich layers were left out of these rules after that was seen. Ten were measured on (001), where the offset depends on the interface's make-up, and all were calculated on (110). Barriers for electrons missed by 0.34 on average, their changes were no better than predicting none, and the gaps weren't scored.", "properties": {"barrier for holes": {"bar": "missed, with values 0.38 eV off on average against a bar of 0.34, though its error in a change is 0.17 where predicting no change has 0.49", "least_change_taken_as_resolved": "0.65 eV"}}, "failed": {"barrier for electrons": "an error in a change of 0.34 eV, against a bar of 0.17 and 0.33 for predicting no change"}}, "limits": "The atoms are at rest and the interfaces abrupt. Each layer is taken as coherent and uniform, whether or not it could be grown so. This method's gaps are mostly too small, by up to about 0.3 eV in cubic III–V compounds, 0.5 in cubic II–VI ones and 0.9 in ZnO, so it can close a narrow gap that is really open. Real interfaces between families mix and dope each other, which is left out. Against the centre of the top levels in cells of 256 atoms, in r²SCAN without spin–orbit coupling, an alloy's valence edge was mostly within 0.04 eV, but up to 0.12 too low in alloys of very unlike anions, whose highest, partly localised level lay up to 0.18 above it. The small cell also mixes the valleys, so the conduction edge can lie 0.3 eV above the cell's lowest level, and is then uncertain by about 0.1.", "definition": "A barrier is the step in energy that a carrier meets in passing from the first layer into the second, as the mean of the superlattice's two interfaces. For electrons it is the second layer's conduction edge less the first's, and for holes the first layer's valence edge less the second's.", "barriers_eV": {"HSE06": {"electrons": -0.005, "holes": 0.389}, "HSE06 with spin–orbit coupling": {"electrons": -0.005, "holes": 0.364}}, "alignment_as_calculated": "of type II, with electrons in the second layer and holes in the first, whose edges lie 0.71 eV apart, though its smaller barrier is near enough to zero for the method's error to change the type", "first_layer": {"material": "Ge", "cell": "four atoms", "unstrained_a_by_Vegards_law_A": 5.65, "mean_strain_in_plane_percent": 0.0, "strain_along_growth_axis_percent": -0.0, "mean_tensile_stress_in_plane_GPa": -0.1, "mean_bond_lengths_A": {"Ge–Ge": 2.447}, "band_gap_eV": {"HSE06": 0.812, "HSE06 with spin–orbit coupling": 0.716}, "HSE06_valleys_above_conduction_edge_eV": {"L": [-0.0, -0.0, 0.0, 0.0], "Γ": [0.09], "Δ": [0.24, 0.24, 0.24], "X": [0.44, 0.44, 0.44]}, "r2SCAN_splitting_of_top_two_valence_bands_eV": 0.0, "structure_before_relaxing": {"cell_A": [[3.995, 0.0, 0.0], [0.0, 5.65, 0.0], [0.0, 0.0, 3.995]], "symbols": ["Ge", "Ge", "Ge", "Ge"], "positions_A": [[0.0, 0.0, 0.999], [0.0, 1.412, 2.996], [1.998, 2.825, 2.996], [1.998, 4.238, 0.999]]}, "structure_after_relaxing": {"cell_A": [[3.995, 0.0, 0.0], [0.0, 5.65, 0.0], [0.0, 0.0, 3.995]], "symbols": ["Ge", "Ge", "Ge", "Ge"], "positions_A": [[0.0, 0.0, 0.999], [0.0, 1.412, 2.996], [1.998, 2.825, 2.996], [1.998, 4.238, 0.999]]}}, "second_layer": {"material": "GaAs0.875Sb0.125", "cell": "one special quasirandom structure of 32 atoms", "unstrained_a_by_Vegards_law_A": 5.708, "mean_strain_in_plane_percent": -1.02, "strain_along_growth_axis_percent": 0.64, "mean_tensile_stress_in_plane_GPa": -1.7, "mean_bond_lengths_A": {"Ga–As": 2.445, "Ga–Sb": 2.571}, "band_gap_eV": {"HSE06": 1.195, "HSE06 with spin–orbit coupling": 1.075}, "HSE06_valleys_above_conduction_edge_eV": {"Γ": [0.0], "L": [0.42, 0.41, 0.25, 0.24], "Δ": [0.62, 0.6, 0.52], "X": [0.69, 0.68, 0.55]}, "splitting_of_top_two_valence_bands_from_its_parents_under_this_strain_eV": 0.075, "small_cells_own_highest_level_above_the_valence_edge_eV": 0.006, "structure_before_relaxing": {"cell_A": [[7.99, 0.0, 0.0], [0.0, 11.3, 0.0], [0.0, 0.0, 8.122]], "symbols": ["Ga", "As", "Ga", "As", "Ga", "As", "Ga", "As", "Ga", "As", "Ga", "As", "Ga", "As", "Ga", "As", "Ga", "As", "Ga", "As", "Ga", "Sb", "Ga", "As", "Ga", "As", "Ga", "As", "Ga", "As", "Ga", "Sb"], "positions_A": [[0.0, 0.0, 1.015], [0.0, 1.412, 3.046], [1.998, 2.825, 3.046], [1.998, 4.238, 1.015], [0.0, 0.0, 5.076], [0.0, 1.412, 7.107], [1.998, 2.825, 7.107], [1.998, 4.238, 5.076], [0.0, 5.65, 1.015], [0.0, 7.062, 3.046], [1.998, 8.475, 3.046], [1.998, 9.888, 1.015], [0.0, 5.65, 5.076], [0.0, 7.062, 7.107], [1.998, 8.475, 7.107], [1.998, 9.888, 5.076], [3.995, 0.0, 1.015], [3.995, 1.412, 3.046], [5.993, 2.825, 3.046], [5.993, 4.238, 1.015], [3.995, 0.0, 5.076], [3.995, 1.412, 7.107], [5.993, 2.825, 7.107], [5.993, 4.238, 5.076], [3.995, 5.65, 1.015], [3.995, 7.062, 3.046], [5.993, 8.475, 3.046], [5.993, 9.888, 1.015], [3.995, 5.65, 5.076], [3.995, 7.062, 7.107], [5.993, 8.475, 7.107], [5.993, 9.888, 5.076]]}, "structure_after_relaxing": {"cell_A": [[7.99, 0.0, 0.0], [0.0, 11.3, 0.0], [0.0, 0.0, 8.124]], "symbols": ["Ga", "As", "Ga", "As", "Ga", "As", "Ga", "As", "Ga", "As", "Ga", "As", "Ga", "As", "Ga", "As", "Ga", "As", "Ga", "As", "Ga", "Sb", "Ga", "As", "Ga", "As", "Ga", "As", "Ga", "As", "Ga", "Sb"], "positions_A": [[0.006, 0.007, 1.023], [0.015, 1.432, 3.033], [1.993, 2.856, 3.03], [1.983, 4.257, 1.031], [0.084, 0.085, 5.077], [0.021, 1.433, 7.126], [1.916, 2.934, 7.122], [1.983, 4.259, 5.062], [0.015, 5.658, 1.031], [0.016, 7.029, 3.032], [1.982, 8.456, 3.043], [1.982, 9.855, 1.033], [0.0, 5.678, 5.064], [0.015, 7.033, 7.125], [1.997, 8.479, 7.114], [1.974, 9.855, 5.061], [3.994, -0.074, 1.101], [3.98, 1.434, 3.022], [5.998, 2.835, 3.046], [6.01, 4.254, 1.029], [3.898, 0.009, 4.979], [3.984, 1.425, 7.121], [6.083, 2.907, 7.106], [6.009, 4.257, 5.063], [3.982, 5.632, 1.015], [3.979, 7.028, 3.031], [6.006, 8.381, 2.962], [6.011, 9.854, 1.035], [3.996, 5.658, 5.079], [3.979, 7.031, 7.126], [5.991, 8.406, 7.199], [6.004, 9.858, 5.065]]}}, "superlattice_before_relaxing": {"cell_A": [[7.99, 0.0, 0.0], [0.0, 11.3, 0.0], [0.0, 0.0, 32.229]], "symbols": ["Ge", "Ge", "Ge", "Ge", "Ge", "Ge", "Ge", "Ge", "Ge", "Ge", "Ge", "Ge", "Ge", "Ge", "Ge", "Ge", "Ge", "Ge", "Ge", "Ge", "Ge", "Ge", "Ge", "Ge", "Ge", "Ge", "Ge", "Ge", "Ge", "Ge", "Ge", "Ge", "Ge", "Ge", "Ge", "Ge", "Ge", "Ge", "Ge", "Ge", "Ge", "Ge", "Ge", "Ge", "Ge", "Ge", "Ge", "Ge", "Ge", "Ge", "Ge", "Ge", "Ge", "Ge", "Ge", "Ge", "Ge", "Ge", "Ge", "Ge", "Ge", "Ge", "Ge", "Ge", "Ga", "As", "Ga", "As", "Ga", "As", "Ga", "As", "Ga", "As", "Ga", "As", "Ga", "As", "Ga", "As", "Ga", "As", "Ga", "As", "Ga", "Sb", "Ga", "As", "Ga", "As", "Ga", "As", "Ga", "As", "Ga", "Sb", "Ga", "As", "Ga", "As", "Ga", "As", "Ga", "As", "Ga", "As", "Ga", "As", "Ga", "As", "Ga", "As", "Ga", "As", "Ga", "As", "Ga", "Sb", "Ga", "As", "Ga", "As", "Ga", "As", "Ga", "As", "Ga", "Sb"], "positions_A": [[7.99, 0.0, 0.999], [7.99, 1.412, 2.996], [1.998, 2.825, 2.996], [1.998, 4.238, 0.999], [7.99, 0.0, 4.994], [7.99, 1.412, 6.992], [1.998, 2.825, 6.992], [1.998, 4.238, 4.994], [7.99, 0.0, 8.989], [7.99, 1.412, 10.987], [1.998, 2.825, 10.987], [1.998, 4.238, 8.989], [7.99, 0.0, 12.984], [7.99, 1.412, 14.982], [1.998, 2.825, 14.982], [1.998, 4.238, 12.984], [7.99, 5.65, 0.999], [7.99, 7.062, 2.996], [1.998, 8.475, 2.996], [1.998, 9.888, 0.999], [7.99, 5.65, 4.994], [7.99, 7.062, 6.992], [1.998, 8.475, 6.992], [1.998, 9.888, 4.994], [7.99, 5.65, 8.989], [7.99, 7.062, 10.987], [1.998, 8.475, 10.987], [1.998, 9.888, 8.989], [7.99, 5.65, 12.984], [7.99, 7.062, 14.982], [1.998, 8.475, 14.982], [1.998, 9.888, 12.984], [3.995, 0.0, 0.999], [3.995, 1.412, 2.996], [5.993, 2.825, 2.996], [5.993, 4.238, 0.999], [3.995, 0.0, 4.994], [3.995, 1.412, 6.992], [5.993, 2.825, 6.992], [5.993, 4.238, 4.994], [3.995, 0.0, 8.989], [3.995, 1.412, 10.987], [5.993, 2.825, 10.987], [5.993, 4.238, 8.989], [3.995, 0.0, 12.984], [3.995, 1.412, 14.982], [5.993, 2.825, 14.982], [5.993, 4.238, 12.984], [3.995, 5.65, 0.999], [3.995, 7.062, 2.996], [5.993, 8.475, 2.996], [5.993, 9.888, 0.999], [3.995, 5.65, 4.994], [3.995, 7.062, 6.992], [5.993, 8.475, 6.992], [5.993, 9.888, 4.994], [3.995, 5.65, 8.989], [3.995, 7.062, 10.987], [5.993, 8.475, 10.987], [5.993, 9.888, 8.989], [3.995, 5.65, 12.984], [3.995, 7.062, 14.982], [5.993, 8.475, 14.982], [5.993, 9.888, 12.984], [0.006, 0.007, 17.003], [0.015, 1.432, 19.014], [1.993, 2.856, 19.011], [1.983, 4.257, 17.011], [0.084, 0.085, 21.058], [0.021, 1.433, 23.106], [1.916, 2.934, 23.102], [1.983, 4.259, 21.042], [0.015, 5.658, 17.011], [0.016, 7.029, 19.013], [1.982, 8.456, 19.023], [1.982, 9.855, 17.013], [0.0, 5.678, 21.045], [0.015, 7.033, 23.106], [1.997, 8.479, 23.095], [1.974, 9.855, 21.042], [3.994, 11.226, 17.082], [3.98, 1.434, 19.003], [5.998, 2.835, 19.027], [6.01, 4.254, 17.009], [3.898, 0.009, 20.96], [3.984, 1.425, 23.101], [6.083, 2.907, 23.087], [6.009, 4.257, 21.043], [3.982, 5.632, 16.996], [3.979, 7.028, 19.011], [6.006, 8.381, 18.943], [6.011, 9.854, 17.016], [3.996, 5.658, 21.06], [3.979, 7.031, 23.107], [5.991, 8.406, 23.179], [6.004, 9.858, 21.046], [0.006, 0.007, 25.127], [0.015, 1.432, 27.138], [1.993, 2.856, 27.135], [1.983, 4.257, 25.136], [0.084, 0.085, 29.182], [0.021, 1.433, 31.231], [1.916, 2.934, 31.227], [1.983, 4.259, 29.166], [0.015, 5.658, 25.135], [0.016, 7.029, 27.137], [1.982, 8.456, 27.148], [1.982, 9.855, 25.138], [0.0, 5.678, 29.169], [0.015, 7.033, 31.23], [1.997, 8.479, 31.219], [1.974, 9.855, 29.166], [3.994, 11.226, 25.206], [3.98, 1.434, 27.127], [5.998, 2.835, 27.151], [6.01, 4.254, 25.134], [3.898, 0.009, 29.084], [3.984, 1.425, 31.225], [6.083, 2.907, 31.211], [6.009, 4.257, 29.167], [3.982, 5.632, 25.12], [3.979, 7.028, 27.135], [6.006, 8.381, 27.067], [6.011, 9.854, 25.14], [3.996, 5.658, 29.184], [3.979, 7.031, 31.231], [5.991, 8.406, 31.303], [6.004, 9.858, 29.17]]}, "superlattice_after_relaxing": {"cell_A": [[7.99, 0.0, 0.0], [0.0, 11.3, 0.0], [0.0, 0.0, 32.229]], "symbols": ["Ge", "Ge", "Ge", "Ge", "Ge", "Ge", "Ge", "Ge", "Ge", "Ge", "Ge", "Ge", "Ge", "Ge", "Ge", "Ge", "Ge", "Ge", "Ge", "Ge", "Ge", "Ge", "Ge", "Ge", "Ge", "Ge", "Ge", "Ge", "Ge", "Ge", "Ge", "Ge", "Ge", "Ge", "Ge", "Ge", "Ge", "Ge", "Ge", "Ge", "Ge", "Ge", "Ge", "Ge", "Ge", "Ge", "Ge", "Ge", "Ge", "Ge", "Ge", "Ge", "Ge", "Ge", "Ge", "Ge", "Ge", "Ge", "Ge", "Ge", "Ge", "Ge", "Ge", "Ge", "Ga", "As", "Ga", "As", "Ga", "As", "Ga", "As", "Ga", "As", "Ga", "As", "Ga", "As", "Ga", "As", "Ga", "As", "Ga", "As", "Ga", "Sb", "Ga", "As", "Ga", "As", "Ga", "As", "Ga", "As", "Ga", "Sb", "Ga", "As", "Ga", "As", "Ga", "As", "Ga", "As", "Ga", "As", "Ga", "As", "Ga", "As", "Ga", "As", "Ga", "As", "Ga", "As", "Ga", "Sb", "Ga", "As", "Ga", "As", "Ga", "As", "Ga", "As", "Ga", "Sb"], "positions_A": [[7.994, 0.03, 1.003], [7.988, 1.491, 2.98], [1.999, 2.897, 3.0], [1.975, 4.299, 1.001], [7.99, 0.079, 4.991], [7.992, 1.491, 6.994], [1.999, 2.904, 7.015], [2.002, 4.3, 5.006], [7.99, 0.077, 8.996], [7.991, 1.488, 10.998], [1.997, 2.903, 11.011], [1.997, 4.316, 9.012], [7.989, 0.083, 13.001], [7.986, 1.43, 15.04], [1.998, 2.831, 14.964], [1.997, 4.318, 13.012], [7.995, 5.713, 1.063], [7.987, 7.156, 3.032], [1.99, 8.556, 3.015], [1.985, 9.887, 0.968], [7.992, 5.708, 5.002], [7.991, 7.134, 6.997], [1.997, 8.552, 7.008], [2.002, 9.97, 5.011], [7.991, 5.728, 8.999], [7.991, 7.134, 10.998], [1.996, 8.549, 11.017], [1.997, 9.961, 9.013], [7.991, 5.734, 13.002], [7.985, 7.09, 15.031], [1.996, 8.498, 14.982], [1.997, 9.969, 13.016], [3.997, -0.05, 1.118], [4.0, 1.486, 3.019], [5.994, 2.909, 2.984], [6.017, 4.293, 0.96], [3.996, 0.088, 5.024], [3.994, 1.493, 7.019], [5.992, 2.903, 7.011], [5.99, 4.303, 5.001], [3.995, 0.073, 9.006], [3.994, 1.489, 10.997], [5.992, 2.902, 11.016], [5.994, 4.316, 9.012], [3.996, 0.082, 12.99], [3.998, 1.429, 15.019], [5.991, 2.844, 14.982], [5.992, 4.321, 13.019], [3.99, 5.67, 1.023], [3.999, 7.152, 2.986], [6.001, 8.564, 3.053], [6.012, 9.882, 1.011], [3.995, 5.723, 4.983], [3.995, 7.136, 6.99], [5.994, 8.549, 7.019], [5.989, 9.973, 5.037], [3.994, 5.728, 8.995], [3.994, 7.135, 10.997], [5.993, 8.546, 11.008], [5.994, 9.96, 9.015], [3.993, 5.735, 13.004], [3.999, 7.091, 15.038], [5.993, 8.505, 14.95], [5.992, 9.971, 12.994], [0.001, -0.022, 17.0], [0.019, 1.359, 19.036], [1.994, 2.786, 19.006], [1.999, 4.191, 16.997], [0.082, 0.011, 21.066], [0.021, 1.36, 23.105], [1.921, 2.856, 23.082], [1.981, 4.194, 21.031], [0.004, 5.602, 16.958], [0.019, 6.942, 18.991], [1.988, 8.38, 19.009], [1.999, 9.848, 17.037], [0.0, 5.616, 21.041], [0.014, 6.963, 23.1], [1.998, 8.404, 23.078], [1.968, 9.776, 21.028], [3.993, 11.281, 16.966], [3.974, 1.362, 18.988], [5.995, 2.747, 19.046], [5.99, 4.185, 17.04], [3.894, -0.077, 20.933], [3.987, 1.343, 23.078], [6.083, 2.832, 23.07], [6.011, 4.192, 21.038], [3.99, 5.615, 16.977], [3.975, 6.946, 19.028], [6.0, 8.294, 18.894], [5.99, 9.841, 17.0], [3.996, 5.585, 21.069], [3.98, 6.96, 23.105], [5.991, 8.335, 23.15], [6.007, 9.778, 21.004], [0.007, -0.07, 25.114], [0.015, 1.355, 27.12], [1.994, 2.776, 27.104], [1.985, 4.181, 25.112], [0.083, -0.001, 29.156], [0.026, 1.402, 31.176], [1.909, 2.934, 31.238], [1.984, 4.176, 29.129], [0.014, 5.581, 25.124], [0.015, 6.959, 27.123], [1.985, 8.382, 27.113], [1.984, 9.783, 25.112], [0.001, 5.591, 29.146], [0.015, 6.995, 31.192], [1.998, 8.458, 31.214], [1.972, 9.773, 29.127], [3.994, 11.153, 25.192], [3.981, 1.355, 27.118], [5.998, 2.756, 27.115], [6.009, 4.179, 25.11], [3.893, -0.074, 29.078], [3.98, 1.407, 31.196], [6.092, 2.892, 31.202], [6.008, 4.174, 29.121], [3.984, 5.559, 25.111], [3.981, 6.956, 27.122], [6.005, 8.313, 27.047], [6.011, 9.781, 25.115], [3.997, 5.569, 29.158], [3.979, 6.991, 31.183], [5.991, 8.373, 31.337], [6.001, 9.776, 29.161]]}, "run_times": ["r²SCAN+rVV10 relaxation of a strained layer in VASP, 2 runs (4 to 32 atoms): 65 to 1,420 s each on 16 vCPUs (Intel Xeon).", "r²SCAN and HSE06 levels of a strained layer in VASP, 2 runs (4 to 32 atoms): 246 to 1,919 s each on 16 vCPUs (AMD EPYC, Intel Xeon).", "r²SCAN levels of a strained layer, without and with spin–orbit coupling, in VASP, 2 runs (4 to 32 atoms): 62 to 758 s each on 16 vCPUs (AMD EPYC, Intel Xeon).", "r²SCAN relaxation of the superlattice in VASP (128 atoms): 2,095 s on 60 vCPUs (Intel Xeon)."]}